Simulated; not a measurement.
{"formula": "CoSbAsO6", "space_group": "P-31c", "property": "electronic permittivity and Born charges", "method": {"name": "HSE06 perturbation theory, with the ions held, on the structure from r²SCAN+U (U = 2.3 eV on Co), in its magnetic order", "program": "dft", "known_error": "In our tests of HSE06 on 15 magnetic insulators, beside four in which it gave no value or didn't finish, the electronic permittivity was typically 6% from the measured one, and no crystal's mean error was much over 10%, except in two compounds of Eu, whose values were 20 and 51% too high."}, "notes": ["The indices and the reflectance, at normal incidence, hold well below the gap and above the vibrations, and the polarisability is by Clausius and Mossotti's relation. A single permittivity is a mean over directions, and the single index and the reflectance follow from the mean electronic permittivity. The principal indices are listed lowest first, and the birefringence is their spread.", "Tensors have x along a and y in the plane of a and b, and a Born tensor is that of the atom at its site's listed position, with a row for each direction of the field.", "The structure's stability wasn't tested in HSE06.", "The values leave out spin–orbit coupling.", "The remaining notes are on the crystal's structure and ground state.", "In our tests on oxides, the gap in r²SCAN with a U missed measured ones by 0.5 eV on average, and was about as often too wide as too narrow.", "r²SCAN+U can choose the wrong magnetic order, or give one to a crystal that really has none."], "structure": {"cell": {"a": 5, "c": 8.946}, "sites": [["Co", "2b", 0, 0, 0], ["Sb", "2c", "1/3", "2/3", 0.25], ["As", "2d", "2/3", "1/3", 0.25], ["O", "12i", 0.0215, 0.3685, 0.6346]], "relaxed_in": "r²SCAN+U (U = 2.3 eV on Co)", "starting_structure": "a calculated one from the Alexandria database"}, "values": {"electronic_permittivity": 3.85, "refractive_index": 1.96, "principal_refractive_indices": [1.856, 2.012, 2.012], "birefringence": 0.156, "reflectance_below_the_gap": 0.105, "electronic_polarisability_Å3_per_formula_unit": 11.3, "electronic_permittivity_tensor": [[4.05, 0, 0], [0, 4.05, 0], [0, 0, 3.44]], "born_charges_e": [{"site": "Co", "mean": 2.53, "tensor": [[2.39, 0.03, 0], [-0.03, 2.39, 0], [0, 0, 2.83]]}, {"site": "Sb", "mean": 4.56, "tensor": [[5.12, 0, 0], [0, 5.12, 0], [0, 0, 3.44]]}, {"site": "As", "mean": 4.49, "tensor": [[5.05, 0, 0], [0, 5.05, 0], [0, 0, 3.37]]}, {"site": "O", "mean": -1.93, "tensor": [[-2.17, -0.29, 0.13], [-0.25, -2.02, -0.45], [0.22, -0.51, -1.61]]}]}, "ground_state": {"method": "r²SCAN+U", "program": "dft", "energy_above_hull_meV_per_atom": 55, "magnetic_order": "antiferromagnetic"}, "run_times": {"this_property": ["HSE06 single point (18 atoms, 32 k-points, spin-polarised): 87 s on 16 vCPUs (Intel Xeon).", "HSE06 DFPT permittivity and Born charges with their ground state (18 atoms, 32 k-points, further k-points of its own for the field's response, spin-polarised): 7.7 min on 32 vCPUs (Intel Xeon).", "Together these used 4.5 vCPU-hours."]}}